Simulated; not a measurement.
{"material": "amorphous Hf₀.₉Tb₀.₁O₁.₉₅ on monolayer WSe₂", "family": "amorphous insulators on monolayer channels", "design": {"channel": "WSe2", "host": "Hf", "guest": "Tb", "share": 0.1, "nitrogen": 0}, "what": "one periodic stack of amorphous Hf₀.₉Tb₀.₁O₁.₉₅ and monolayer WSe₂, with two interfaces", "formula": "Hf36Tb4W12H8O82Se24", "method": "A stack is periodic, with one perfect trigonal prismatic sheet of 12 formula units between the two faces of a film of the insulator. The film was melted and quenched alone by the learned potential PET-MAD, with every mass set to 25 u, and four hydrogens on each face, which extra anions balance (two H₂O in an oxide). Restraints kept it within 21 Å, the anions apart, and each hydrogen on an anion near its face. That potential, with D3's dispersion, laid the sheet on the film and set the stack's height. Then r²SCAN+rVV10 relaxed its atoms for up to about eight steps at Γ, and r²SCAN at one other k-point lined up the sheet and the film's middle by the potentials at their atoms. The insulator's edges are medians over 6 cells of the glass alone, which PET-MAD quenched and r²SCAN relaxed. They are from PBE0 with 1/ε∞ of exact exchange, in one snapshot of PET-MAD's zero-point and 300 K vibrations. The sheet is cut from the 2H crystal, as r²SCAN+rVV10 relaxes that. Its edges are the free sheet's in HSE06, each moved as spin–orbit coupling moves r²SCAN's. The code is our DFT code, but for the crystal, the spin–orbit shifts and the glass's ε∞, which are VASP's.", "check_against_measurements": {"summary": "This method failed its check, against 20 barriers for holes by photoemission on MoS₂ and WS₂ of one or more layers. A change of insulator was 1.31 eV off (root mean square), where 0.5 was allowed and predicting no change gives 1.28. The values were 1.0 eV off, and the worst, one each of TiO₂ and ZnO, 2.5 eV. Three changes of channel on silica were 0.95 eV off, against 0.57. Six conduction edges by internal photoemission were from 0.4 eV too low to 1.4 eV too high. These figures are from before hydrogen was tethered to the anions in the melt. The channel's gap, which the barrier for electrons subtracts, is unchecked, as are the density, the permittivity and the bonds.", "properties": {}}, "known_limit": "Where our DFT code holds a lanthanide's 4f shell in the core, it uses pslibrary's PAW files with an added f projector. That projector was set by agreement with VASP, so a repeat in VASP isn't wholly independent.", "caveats": ["The barriers rest on the dipoles of the film's faces, which the potential and the assumed amount of hydrogen set, and the standard errors leave that out. The potential feels no long-range field, and nothing keeps a film unpolarised. So a stack's barriers are for the film's middle, between faces whose own can differ by 2 eV. An insulator that is grown on a sheet may meet it quite differently, and its screening of the sheet's gap isn't included.", "A stack has a gap if r²SCAN gives it over 0.3 eV at its one k-point. The others are averaged in, and the mean is unsound if they are the majority.", "The learned potential treated Tb as Y. DFT has Tb with its 4f shell in the core, so the edges leave out any 4f levels.", "By our own rule, a cell is partly crystallised if its cations' strongest Bragg peak is over half a perfect crystal's. Glassy ones have 0.15 to 0.4 of it, and some lie between.", "The hybrid's gaps of these glasses can miss those of real films by about 2 eV either way. Silica's is 9.9 eV against a measured 8.9 (Afanas'ev and Stesmans, 2000).", "The quick quench leaves defects in some films, such as molecules of water, or silicon with under four anions."], "this_stack": {"electron_barrier_ev": 1.67, "hole_barrier_ev": 2.557, "r2scan_gap_at_one_k_point_ev": 2.268}, "mean_of_all_stacks": {"electron_barrier_ev": 1.515, "hole_barrier_ev": 2.712, "percent_with_a_gap": 100.0}, "partly_crystallised": false, "strongest_bragg_peak_of_the_cations": 0.277, "closest_pair_across_without_hydrogen": {"atoms": "Se–O", "angstrom": 3.06}, "hydrogens_on_no_anion": 0, "oxygens_with_two_or_more_hydrogens": 0, "quench_ps": 13.8, "structure_from_learned_potential": {"lattice_angstrom": [[11.424, 0.0, 0.0], [-5.712, 9.894, 0.0], [0.0, 0.0, 25.724]], "sites_fractional": [["W", 0.1442, 0.6736, 0.0728], ["Se", 0.8112, 0.3386, 0.0081], ["Se", 0.8116, 0.3394, 0.1375], ["W", 0.3112, 0.007, 0.0724], ["Se", 0.9779, 0.6717, 0.0076], ["Se", 0.9775, 0.6729, 0.1373], ["W", 0.145, 0.1729, 0.0719], ["Se", 0.8111, 0.8385, 0.0068], ["Se", 0.8111, 0.8394, 0.1365], ["W", 0.3134, 0.5062, 0.0731], ["Se", 0.9781, 0.1732, 0.0073], ["Se", 0.9759, 0.1699, 0.1354], ["W", 0.4773, 0.8385, 0.0724], ["Se", 0.1462, 0.5069, 0.0097], ["Se", 0.145, 0.5061, 0.1373], ["W", 0.4777, 0.339, 0.0728], ["Se", 0.1448, 0.006, 0.0075], ["Se", 0.1431, 0.0059, 0.1363], ["W", 0.6446, 0.6725, 0.0721], ["Se", 0.3123, 0.3399, 0.0078], ["Se", 0.3105, 0.3384, 0.1374], ["W", 0.8105, 0.0046, 0.0712], ["Se", 0.4781, 0.6724, 0.0076], ["Se", 0.4791, 0.6735, 0.1375], ["W", 0.644, 0.1732, 0.073], ["Se", 0.3109, 0.8395, 0.0079], ["Se", 0.3111, 0.8406, 0.1362], ["W", 0.8112, 0.5057, 0.0726], ["Se", 0.4784, 0.1731, 0.008], ["Se", 0.4768, 0.1724, 0.1384], ["W", 0.9773, 0.8385, 0.0719], ["Se", 0.6447, 0.5051, 0.0077], ["Se", 0.6447, 0.5064, 0.1369], ["W", 0.9771, 0.3386, 0.0727], ["Se", 0.6428, 0.006, 0.0081], ["Se", 0.6452, 0.0051, 0.1362], ["O", 0.052, 0.2604, 0.5885], ["O", 0.3581, 0.6845, 0.7113], ["O", 0.3415, 0.7554, 0.2418], ["Hf", 0.6714, 0.8585, 0.473], ["O", 0.1971, 0.4422, 0.7832], ["Hf", 0.4883, 0.7714, 0.5795], ["O", 0.7538, 0.037, 0.8962], ["Hf", 0.9668, 0.2249, 0.4185], ["O", 0.0629, 0.4429, 0.3952], ["O", 0.7852, 0.8085, 0.86], ["O", 0.8704, 0.5287, 0.6786], ["Hf", 0.0884, 0.8533, 0.3304], ["O", 0.2277, 0.1361, 0.3077], ["O", 0.0898, 0.6388, 0.5631], ["O", 0.9586, 0.9228, 0.3015], ["Hf", 0.7269, 0.166, 0.3151], ["Hf", 0.1964, 0.5104, 0.7115], ["Hf", 0.5578, 0.7666, 0.705], ["Hf", 0.4559, 0.8299, 0.3032], ["Hf", 0.1249, 0.4814, 0.5603], ["O", 0.7839, 0.5104, 0.5067], ["O", 0.2581, 0.2151, 0.5982], ["Hf", 0.2384, 0.602, 0.4203], ["Hf", 0.4101, 0.9727, 0.4055], ["O", 0.5352, 0.6916, 0.5134], ["Hf", 0.9303, 0.4641, 0.3507], ["Hf", 0.1122, 0.1897, 0.656], ["O", 0.09, 0.1422, 0.4457], ["O", 0.4795, 0.3951, 0.6611], ["O", 0.1246, 0.0967, 0.7183], ["O", 0.0071, 0.753, 0.4633], ["Hf", 0.4518, 0.2403, 0.6152], ["O", 0.8733, 0.9683, 0.7749], ["O", 0.3273, 0.2766, 0.4694], ["O", 0.3945, 0.8676, 0.5531], ["O", 0.6489, 0.963, 0.7333], ["O", 0.9055, 0.3763, 0.5758], ["O", 0.8789, 0.3467, 0.2897], ["O", 0.0986, 0.2351, 0.3613], ["O", 0.629, 0.554, 0.329], ["O", 0.0774, 0.5088, 0.6471], ["O", 0.9713, 0.9826, 0.6379], ["O", 0.5466, 0.8805, 0.6424], ["O", 0.0558, 0.7742, 0.6977], ["O", 0.5618, 0.0311, 0.2573], ["Hf", 0.9549, 0.8824, 0.5715], ["O", 0.1485, 0.9809, 0.3942], ["Hf", 0.387, 0.4666, 0.6113], ["O", 0.4184, 0.0963, 0.66], ["O", 0.7334, 0.2006, 0.5087], ["O", 0.3997, 0.3793, 0.3628], ["O", 0.554, 0.9471, 0.4504], ["Hf", 0.8807, 0.0046, 0.8557], ["O", 0.5094, 0.4377, 0.5593], ["O", 0.7532, 0.2339, 0.7214], ["O", 0.5598, 0.0013, 0.3513], ["O", 0.788, 0.4779, 0.3919], ["O", 0.2449, 0.3919, 0.6696], ["O", 0.8541, 0.6899, 0.6047], ["O", 0.3595, 0.6631, 0.3486], ["O", 0.815, 0.7969, 0.4913], ["Hf", 0.726, 0.353, 0.5494], ["O", 0.9752, 0.2372, 0.6917], ["Hf", 0.1461, 0.2033, 0.523], ["Hf", 0.9939, 0.9315, 0.4479], ["O", 0.5648, 0.6828, 0.7712], ["Tb", 0.6903, 0.5585, 0.6658], ["O", 0.5267, 0.197, 0.5502], ["O", 0.934, 0.0414, 0.5362], ["O", 0.7729, 0.7767, 0.705], ["Hf", 0.0515, 0.1334, 0.2956], ["O", 0.5949, 0.5069, 0.4349], ["Hf", 0.7838, 0.8775, 0.3477], ["Hf", 0.2599, 0.1986, 0.3944], ["O", 0.8431, 0.9984, 0.4187], ["Hf", 0.8364, 0.1198, 0.7451], ["O", 0.1768, 0.9024, 0.2558], ["Hf", 0.5874, 0.3871, 0.3643], ["Hf", 0.5326, 0.0366, 0.5165], ["O", 0.4226, 0.1631, 0.3811], ["O", 0.7607, 0.1582, 0.6232], ["Hf", 0.4499, 0.4722, 0.4898], ["Tb", 0.5824, 0.068, 0.6754], ["O", 0.3141, 0.6013, 0.5961], ["Hf", 0.8766, 0.3509, 0.6617], ["O", 0.9596, 0.7927, 0.7815], ["Hf", 0.0193, 0.676, 0.6268], ["O", 0.8154, 0.242, 0.3844], ["O", 0.3077, 0.9071, 0.3323], ["O", 0.605, 0.7836, 0.3065], ["O", 0.2716, 0.4127, 0.5371], ["O", 0.1095, 0.8597, 0.5921], ["O", 0.0286, 0.6594, 0.3338], ["Hf", 0.4951, 0.5951, 0.3643], ["Hf", 0.8541, 0.1601, 0.5564], ["O", 0.5465, 0.6504, 0.6359], ["O", 0.6329, 0.7584, 0.4041], ["Hf", 0.9388, 0.6154, 0.7532], ["O", 0.745, 0.5593, 0.7604], ["Hf", 0.8108, 0.6247, 0.4473], ["Tb", 0.3961, 0.0998, 0.2916], ["O", 0.266, 0.7872, 0.4259], ["O", 0.0088, 0.2817, 0.4937], ["O", 0.3757, 0.0195, 0.4762], ["O", 0.9769, 0.5586, 0.8285], ["O", 0.9075, 0.2042, 0.8139], ["O", 0.6656, 0.9562, 0.5418], ["O", 0.6107, 0.2677, 0.311], ["Tb", 0.1924, 0.8176, 0.5113], ["Hf", 0.0361, 0.4067, 0.8189], ["O", 0.0571, 0.0842, 0.8894], ["Hf", 0.7489, 0.7315, 0.7883], ["O", 0.8401, 0.0657, 0.3126], ["O", 0.011, 0.4788, 0.7446], ["O", 0.0747, 0.4088, 0.8924], ["O", 0.8838, 0.7901, 0.3857], ["O", 0.0835, 0.264, 0.2408], ["O", 0.3735, 0.542, 0.4309], ["O", 0.1111, 0.9888, 0.5141], ["O", 0.1891, 0.5785, 0.4925], ["Hf", 0.9852, 0.9061, 0.7154], ["O", 0.6774, 0.3551, 0.6252], ["H", 0.2642, 0.7677, 0.2383], ["H", 0.1271, 0.9122, 0.2275], ["H", 0.0375, 0.3155, 0.2409], ["H", 0.5735, 0.0255, 0.2201], ["H", 0.7663, 0.1263, 0.8983], ["H", 0.1182, 0.1791, 0.8942], ["H", 0.969, 0.5952, 0.861], ["H", 0.1192, 0.4533, 0.924]]}, "structure_after_r2scan": {"lattice_angstrom": [[11.424, 0.0, 0.0], [-5.712, 9.894, 0.0], [0.0, 0.0, 25.724]], "sites_fractional": [["W", 0.0768, 0.6445, 0.073], ["Se", 0.7447, 0.311, 0.0076], ["Se", 0.7439, 0.3105, 0.1379], ["W", 0.2441, 0.9776, 0.0726], ["Se", 0.9109, 0.6444, 0.0078], ["Se", 0.9104, 0.6443, 0.1381], ["W", 0.0776, 0.145, 0.0728], ["Se", 0.7454, 0.8112, 0.0068], ["Se", 0.7437, 0.8112, 0.1372], ["W", 0.2454, 0.4778, 0.0729], ["Se", 0.9121, 0.1457, 0.0072], ["Se", 0.909, 0.1424, 0.1373], ["W", 0.4096, 0.8091, 0.0719], ["Se", 0.0772, 0.478, 0.009], ["Se", 0.0776, 0.4771, 0.1379], ["W", 0.4115, 0.3111, 0.0726], ["Se", 0.0773, 0.9776, 0.008], ["Se", 0.077, 0.9779, 0.1377], ["W", 0.5778, 0.6448, 0.072], ["Se", 0.2447, 0.311, 0.0078], ["Se", 0.2458, 0.3113, 0.1374], ["W", 0.7453, 0.9776, 0.0714], ["Se", 0.4104, 0.6433, 0.007], ["Se", 0.412, 0.6446, 0.1374], ["W", 0.5777, 0.1448, 0.0723], ["Se", 0.2427, 0.8103, 0.0075], ["Se", 0.2444, 0.8109, 0.1368], ["W", 0.7445, 0.4775, 0.0728], ["Se", 0.4106, 0.1441, 0.0077], ["Se", 0.4111, 0.144, 0.1381], ["W", 0.9104, 0.8106, 0.0727], ["Se", 0.5781, 0.4775, 0.0075], ["Se", 0.5778, 0.4786, 0.1374], ["W", 0.91, 0.3099, 0.073], ["Se", 0.5771, 0.9774, 0.0071], ["Se", 0.5776, 0.976, 0.1355], ["O", 0.0717, 0.2675, 0.5883], ["O", 0.3822, 0.6898, 0.7118], ["O", 0.3549, 0.7702, 0.2422], ["Hf", 0.6882, 0.8642, 0.4723], ["O", 0.217, 0.4432, 0.781], ["Hf", 0.511, 0.7816, 0.5798], ["O", 0.749, 0.0277, 0.891], ["Hf", 0.982, 0.2308, 0.4185], ["O", 0.0779, 0.4467, 0.396], ["O", 0.8146, 0.823, 0.8608], ["O", 0.8947, 0.5383, 0.679], ["Hf", 0.1034, 0.8563, 0.3322], ["O", 0.243, 0.1457, 0.3084], ["O", 0.1146, 0.6495, 0.5642], ["O", 0.9748, 0.9281, 0.3023], ["Hf", 0.7421, 0.1724, 0.3147], ["Hf", 0.2189, 0.5172, 0.7105], ["Hf", 0.5834, 0.777, 0.7056], ["Hf", 0.4693, 0.8386, 0.3037], ["Hf", 0.1467, 0.4903, 0.5607], ["O", 0.8005, 0.5141, 0.5057], ["O", 0.2773, 0.2202, 0.5972], ["Hf", 0.2527, 0.6097, 0.4199], ["Hf", 0.4267, 0.9817, 0.4063], ["O", 0.5528, 0.6977, 0.5133], ["Hf", 0.9451, 0.4667, 0.351], ["Hf", 0.133, 0.1978, 0.6551], ["O", 0.1063, 0.1485, 0.4455], ["O", 0.5005, 0.404, 0.661], ["O", 0.1457, 0.107, 0.7179], ["O", 0.0237, 0.7577, 0.4636], ["Hf", 0.4714, 0.249, 0.6147], ["O", 0.896, 0.979, 0.7753], ["O", 0.3435, 0.2852, 0.4692], ["O", 0.416, 0.8755, 0.553], ["O", 0.6708, 0.9727, 0.7336], ["O", 0.927, 0.3856, 0.5758], ["O", 0.8961, 0.3511, 0.2897], ["O", 0.1108, 0.2395, 0.3608], ["O", 0.6437, 0.5619, 0.3281], ["O", 0.0995, 0.5157, 0.6467], ["O", 0.992, 0.9902, 0.6381], ["O", 0.5685, 0.8897, 0.643], ["O", 0.0788, 0.784, 0.6979], ["O", 0.5776, 0.0393, 0.2581], ["Hf", 0.9745, 0.8892, 0.5717], ["O", 0.1671, 0.987, 0.3949], ["Hf", 0.4114, 0.4783, 0.6113], ["O", 0.4356, 0.1048, 0.6593], ["O", 0.7535, 0.2079, 0.5087], ["O", 0.4147, 0.3876, 0.3631], ["O", 0.5721, 0.9539, 0.4504], ["Hf", 0.8959, 0.0187, 0.8559], ["O", 0.5285, 0.4452, 0.5587], ["O", 0.7756, 0.244, 0.7211], ["O", 0.5734, 0.0088, 0.3518], ["O", 0.8039, 0.4852, 0.3914], ["O", 0.2665, 0.3992, 0.6684], ["O", 0.8747, 0.6976, 0.6048], ["O", 0.3729, 0.6711, 0.3488], ["O", 0.8326, 0.8038, 0.4911], ["Hf", 0.7474, 0.3604, 0.5497], ["O", 0.9964, 0.2453, 0.6912], ["Hf", 0.167, 0.2112, 0.5227], ["Hf", 0.011, 0.9385, 0.448], ["O", 0.591, 0.6947, 0.772], ["Tb", 0.7127, 0.5669, 0.6676], ["O", 0.5486, 0.2037, 0.5515], ["O", 0.9554, 0.0481, 0.5364], ["O", 0.7959, 0.7882, 0.7055], ["Hf", 0.0634, 0.1368, 0.2951], ["O", 0.6109, 0.514, 0.4346], ["Hf", 0.7987, 0.8812, 0.3471], ["Hf", 0.2745, 0.2062, 0.3934], ["O", 0.8594, 0.0033, 0.4188], ["Hf", 0.8576, 0.1298, 0.7447], ["O", 0.1905, 0.9101, 0.2575], ["Hf", 0.6042, 0.3964, 0.3643], ["Hf", 0.5532, 0.0445, 0.5166], ["O", 0.4378, 0.1709, 0.3808], ["O", 0.7815, 0.1663, 0.6228], ["Hf", 0.467, 0.4813, 0.4894], ["Tb", 0.6022, 0.0777, 0.6756], ["O", 0.3372, 0.6117, 0.5962], ["Hf", 0.8982, 0.3601, 0.6614], ["O", 0.9847, 0.8036, 0.7818], ["Hf", 0.0412, 0.6855, 0.6272], ["O", 0.8295, 0.2474, 0.3843], ["O", 0.3223, 0.9132, 0.3335], ["O", 0.6181, 0.7903, 0.3073], ["O", 0.2909, 0.421, 0.5379], ["O", 0.1297, 0.8686, 0.5925], ["O", 0.0477, 0.6632, 0.336], ["Hf", 0.5092, 0.6027, 0.3637], ["Hf", 0.8748, 0.1671, 0.5559], ["O", 0.5709, 0.6607, 0.6363], ["O", 0.6504, 0.7625, 0.4043], ["Hf", 0.9652, 0.6269, 0.7537], ["O", 0.7716, 0.5712, 0.7606], ["Hf", 0.8281, 0.6315, 0.447], ["Tb", 0.4105, 0.1071, 0.2922], ["O", 0.2846, 0.7965, 0.4274], ["O", 0.0262, 0.2869, 0.4936], ["O", 0.3979, 0.0323, 0.477], ["O", 0.0107, 0.5721, 0.829], ["O", 0.9248, 0.2138, 0.8136], ["O", 0.687, 0.963, 0.5417], ["O", 0.6284, 0.2757, 0.3118], ["Tb", 0.2123, 0.8286, 0.5114], ["Hf", 0.0608, 0.4138, 0.8181], ["O", 0.0689, 0.114, 0.8918], ["Hf", 0.7751, 0.7438, 0.7898], ["O", 0.8534, 0.0689, 0.3137], ["O", 0.0351, 0.488, 0.7445], ["O", 0.1155, 0.4089, 0.89], ["O", 0.9023, 0.796, 0.3859], ["O", 0.0804, 0.2544, 0.2374], ["O", 0.3889, 0.5512, 0.431], ["O", 0.1304, 0.9943, 0.5136], ["O", 0.2048, 0.5829, 0.4921], ["Hf", 0.0077, 0.9161, 0.7157], ["O", 0.6992, 0.3632, 0.6258], ["H", 0.2823, 0.7892, 0.2363], ["H", 0.1359, 0.9189, 0.2308], ["H", 0.0428, 0.3137, 0.237], ["H", 0.5853, 0.0305, 0.2208], ["H", 0.733, 0.102, 0.8943], ["H", 0.1162, 0.2106, 0.8981], ["H", 0.0072, 0.6123, 0.8614], ["H", 0.1709, 0.4723, 0.916]]}, "definitions": "The barrier for holes is the channel's valence edge less the insulator's, and that for electrons is the insulator's conduction edge less the channel's. By our own rule, the glass's valence edge passes over one filled level for every 20 anions, which in oxides usually puts it 0.2 to 0.7 eV under the highest, and with nitrogen can put it further. Its conduction edge passes over up to as many empty levels that are spread over fewer than ten atoms.", "run_times": ["r²SCAN and HSE06 on the channel in our DFT code, 2 runs (3 to 12 atoms): 24 to 45 s each on 16 vCPUs (AMD EPYC, Intel Xeon).", "melt, quench and vibrations of the glass with PET-MAD, 6 runs (106 atoms): 984 to 2,112 s each on 4 vCPUs (AMD EPYC, Intel Xeon).", "r²SCAN relaxation of the glass in our DFT code, 6 runs (106 atoms): 110 to 734 s each on 16 vCPUs (AMD EPYC).", "levels of the glass in our DFT code, once with HSE06 and twice with dielectric-dependent PBE0, 6 runs (106 atoms): 487 to 1,004 s each on 16 vCPUs (AMD EPYC, Intel Xeon).", "melt and quench of the film with PET-MAD, 16 runs (130 atoms): 1,144 to 5,688 s each on 4 vCPUs (AMD EPYC, Intel Xeon).", "relaxation of the sheet on the film with PET-MAD and D3, 16 runs (166 atoms): 250 to 602 s each on 4 vCPUs (AMD EPYC, Intel Xeon).", "r²SCAN+rVV10 relaxation of the stack in our DFT code, 16 runs (166 atoms): 117 to 175 s each on 16 vCPUs (AMD EPYC, Intel Xeon)."]}